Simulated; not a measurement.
{"formula": "InAlP2", "space_group": "P-4m2", "property": "piezoelectric response", "method": {"name": "r²SCAN, from the Berry phases and stresses of strained cells, the Born charges and the vibrations at Γ, at 0 K", "program": "dft", "known_error": "In our tests of r²SCAN on three crystals like wurtzite, d₃₃ was 2 to 20% from the measured one, and a soft crystal's coefficients, or those whose electrons' and atoms' parts largely cancel, can be much further off."}, "notes": ["The coefficients are the independent ones of one domain, in Voigt's notation, with x along a and y in the plane of a and b. e is for a held strain, and d for a free crystal.", "The remaining notes are on the crystal's structure and ground state.", "The gap in r²SCAN is typically 20 to 30% too narrow, by our tests."], "caution": "Some of these results are doubtful; see the notes after them.", "values": {"largest_longitudinal_e_C_per_m2": 0.02, "largest_longitudinal_d_pC_per_N": 0.2, "largest_shear_d_pC_per_N": 0.6, "size_of_hydrostatic_d_pC_per_N": 0.0, "largest_longitudinal_g_mV_m_per_N": 2.2, "largest_thickness_coupling_k2_percent": 0.0, "largest_shear_thickness_coupling_k2_percent": 0.0, "largest_clamped_film_e31f_C_per_m2": 0.03, "largest_harvesting_figure_GPa": 0.0, "e_C_per_m2": {"e15": -0.01, "e31": -0.03}, "d_pC_per_N": {"d15": -0.3, "d31": -0.3}, "elastic_constants_GPa": {"C11": 145, "C12": 33.8, "C13": 60.4, "C33": 114, "C44": 54.1, "C66": 28.4}}, "structure": {"cell": {"a": 4.017, "c": 5.693}, "sites": [["In", "1a", 0, 0, 0], ["Al", "1c", 0.5, 0.5, 0.5], ["P", "2g", 0, 0.5, 0.2725]], "relaxed_in": "r²SCAN", "starting_structure": "a calculated one, made by putting other elements into a structure from the Materials Project or the Crystallography Open Database and relaxing it with the learned potential PET-OMat"}, "ground_state": {"method": "r²SCAN", "program": "dft", "energy_above_hull_meV_per_atom": 14, "magnetic_order": "none"}, "notes_on_the_results": {"notes": ["The longitudinal e is largest in size along (x, y, z) = (0.82, 0.00, 0.58), at −0.02 C/m². Of that, +0.85 comes from the electrons with the atoms held, and −0.87 from the atoms' shifts.", "A plate's most nearly longitudinal thickness vibration has a coupling k² of under 0.1%, however the plate is cut. A shear thickness vibration's k² is under 0.1% in any cut.", "In a film that its substrate holds in the plane, the transverse coefficient e₃₁,f, which is the charge on its faces for a stretch in the plane, is up to 0.03 C/m² in size, with the film's normal along c. The harvesting figure e₃₁,f²/ε is under 0.1 GPa.", "In size, the largest longitudinal d is 0.2 pC/N, along (x, y, z) = (0.82, 0.00, 0.58). The largest voltage coefficient g of a plate with electrodes on its faces, which is d over the free crystal's permittivity, both along its normal, is 2.2 mV m/N, along (x, y, z) = (0.82, 0.00, 0.58). The largest shear coefficient of any cut is 0.6 pC/N in size, with the field along c, and the shear in the plane normal to the field. The crystal isn't polar, so an equal pressure on all sides gives no polarisation.", "No total e here reaches 0.1 C/m², and two programs' values can differ by 0.02 C/m², so e and the figures that follow from it are rough.", "The remaining notes are on the crystal's structure and ground state.", "Another structure of this formula, one from Alexandria in space group I-42d, lies 14 meV per atom below the crystal."]}, "run_times": {"this_property": ["r²SCAN DFPT Γ-point phonons, permittivity and Born charges with their ground state (4 atoms, 150 k-points, 700-point k-mesh for the density and further k-points of its own for the field's response): 51 s on 4 vCPUs (Intel Xeon).", "r²SCAN single point with Berry-phase polarisation, 5 runs (4 atoms, 180 k-points): 6 to 9 s each on 4 vCPUs (AMD EPYC), summing to 37 s.", "Together these used 5.9 vCPU-minutes."]}}